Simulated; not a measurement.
{"formula": "Ba2SiP3", "space_group": "Cmce", "property": "plasma frequency and Fermi velocity", "method": {"name": "r²SCAN+rVV10", "program": "The DFT code and BoltzTraP2 26.3.1", "known_error": "In our tests on 28 metals, its plasma frequencies missed the measured ones by 13% in the median and were mostly too high, most of all in the magnets Fe and FeSn, at 1.7 and 2.6 times the measured."}, "notes": ["BoltzTraP2 interpolated the bands from 1074 irreducible k-points. The sums over the Fermi surface are at 300 K, without spin–orbit coupling. The plasma frequency is Drude's, unscreened. All electrons are taken to have one mean free path λ, which isn't calculated. Correlations that make electrons heavier are left out."], "values": {"plasma_frequency_eV": 2.64, "rms_fermi_velocity_1e5_m_per_s": 4.42, "resistivity_times_mean_free_path_1e-16_ohm_m2": 36.7, "lowest_plasma_frequency_eV": 0.8, "highest_plasma_frequency_eV": 4.28, "resistivity_times_mean_free_path_along_best_axis_1e-16_ohm_m2": 15.8, "resistivity_times_mean_free_path_along_worst_axis_1e-16_ohm_m2": 184}, "structure": {"cell": {"a": 6.328, "b": 13.421, "c": 15.458}, "sites": [["Ba", "8f", 0, 0.0524, 0.1557], ["Ba", "8f", 0, 0.1421, 0.5638], ["Si", "8f", 0, 0.2461, 0.3457], ["P", "8e", 0.25, 0.3169, 0.25], ["P", "8f", 0, 0.0847, 0.3625], ["P", "8f", 0, 0.1516, 0.958]], "relaxed_in": "r²SCAN+rVV10", "starting_structure": "a calculated one from the Alexandria database"}, "ground_state": {"method": "r²SCAN+rVV10", "program": "dft", "energy_above_hull_meV_per_atom": 92, "magnetic_order": "none"}, "notes_on_the_results": {"notes": ["The plasma frequency is 4.28 eV along a, 1.38 along c and 0.80 along b, with a root mean square of 2.64. On their own k-mesh, these sums have 0.37 states per eV and atom at the Fermi level.", "The resistivity times λ is 15.8 × 10⁻¹⁶ Ω m² along a, 76.1 along c and 184 along b, with a harmonic mean of 36.7."]}, "run_times": {"this_property": ["r²SCAN+rVV10 single point with band energies, 9 runs (24 atoms, 80 k-points): from 37 s (bands at 34 k-points) to 4.2 min (bands at 1,074 k-points) on 16 vCPUs, summing to 15 min.", "BoltzTraP2, band interpolation and Boltzmann transport, 5 runs (24 atoms): from 3 s (11 bands, 34 irreducible k-points) to 10 s (12 bands, 1,074 irreducible k-points) on 4 vCPUs (AMD EPYC), summing to 23 s.", "Together these used 4.0 vCPU-hours."]}}